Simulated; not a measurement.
{"formula": "Cs3As", "space_group": "P6_3cm", "property": "an insulator's quasiparticle gap, as photoemission measures it", "method": {"name": "G₀W₀, starting from the crystal as relaxed in r²SCAN+rVV10", "program": "dft", "settings": {"start": "HSE06"}, "as_run": ["G₀W₀ from HSE06, by the DFT code, on the structure that r²SCAN+rVV10 relaxed in the DFT code, with the screening's full dependence on frequency and without spin–orbit coupling or phonons."], "by_quantity": ["band gap, least direct gap: G₀W₀ from HSE06"], "in_general": "One step of many-body perturbation theory corrects a starting functional's band edges for screened exchange and correlation. Excitons, phonons and spin–orbit coupling, which usually lower absorption edges, are left out. Started from r²SCAN it averaged 0.1 eV above 24 simple solids' measured gaps, and started from HSE06 0.3, scattering by 0.2. From r²SCAN, shallow filled d levels left gaps too narrow, by 1.4 eV in CuCl and 0.5 in ZnO, probably partly because our basis is incomplete. The DFT code calculates the quasiparticle levels. Our own scripts extrapolate them in plane waves and k-points, interpolate the corrections onto the crystal's denser bands, and for heavy atoms may estimate spin–orbit coupling from its effect in r²SCAN."}, "notes": ["G₀W₀ from HSE06, by the DFT code, on the structure that r²SCAN+rVV10 relaxed in the DFT code, with the screening's full dependence on frequency and without spin–orbit coupling or phonons."], "values": {"band_gap_by_G₀W₀_from_HSE06_in_eV": 1.03, "least_direct_gap_by_G₀W₀_from_HSE06_in_eV": 1.08, "excess_of_the_least_direct_gap_over_the_band_gap_by_G₀W₀_from_HSE06_in_eV": 0.05}, "structure": {"cell": {"a": 10.652, "c": 11.097}, "sites": [["Cs", "2a", 0, 0, 0], ["Cs", "4b", "1/3", "2/3", 0.1554], ["Cs", "6c", 0.29, 0, 0.2556], ["Cs", "6c", 0.3705, 0, 0.926], ["As", "6c", 0.3271, 0, 0.5894]], "relaxed_in": "r²SCAN+rVV10", "starting_structure": "a measured one from the Crystallography Open Database"}, "notes_on_the_results": {"notes": ["Band gap by G₀W₀: 1.03 eV, indirect, from M to Γ. The least direct gap is 1.08 eV, at Γ. Other k-points, in another valley or along a flat band, lie so near an edge in energy that whether the gap is direct is too close to tell. Taken at face value, the valence band is 0.02 eV lower at A than at M.", "In HSE06, G₀W₀'s two edge states lie 0.67 eV apart. With bare exact exchange in place of HSE06's exchange and correlation they would lie 5.0 eV apart, so screening takes back 4.0 eV. The quasiparticles' weights Z are 0.72 at the top and 0.78 at the bottom.", "Convergence: 27 k-points, with the screening and the empty bands cut off at 100 eV, give an unconverged 0.89 eV. Extrapolating the mesh, from 8 and 27 points, changes that by +0.01 eV. Extrapolating the basis, by runs with harder PAW files and cutoffs of up to 260 eV on a coarser mesh, and by a remainder that is fitted to higher cutoffs in small cells, changes it by +0.13 eV. The numerical error is about ±0.06 eV, mostly from the basis.", "Spin–orbit coupling changes r²SCAN's gap by under 0.02 eV."], "on_the_method": {"caveats": ["The numerical error is about ±0.06 eV, mostly from the basis."], "uncertainty_of_the_calculation": {"band gap": "0.06 eV"}}}, "run_times": {"this_calculation": ["G₀W₀@HSE06 quasiparticle energies with their ground state, 3 runs (24 atoms): from 57 s (1 k-point, 2,602 bands, 100 eV screening cutoff) to 2.1 min (1 k-point, 2,790 bands, 105 eV screening cutoff) on 16 vCPUs, summing to 4.4 min.", "G₀W₀@HSE06 quasiparticle energies with their ground state, 4 runs (24 atoms): from 2.1 min (2×2×2 k-mesh, 2,602 bands, 100 eV screening cutoff) to 17 min (1 k-point, 10,507 bands, 260 eV screening cutoff) on 60 vCPUs (AMD EPYC), summing to 32 min.", "r²SCAN+rVV10 single point with band energies (24 atoms, 3×3×3 k-mesh, bands at 5 k-points): 28 s on 16 vCPUs (Intel Xeon).", "r²SCAN single point (24 atoms, 18 k-points): 66 s on 4 vCPUs (Intel Xeon).", "r²SCAN single point (24 atoms, 4×4×4 k-mesh): 15 s on 16 vCPUs (AMD EPYC).", "r²SCAN single point with band energies, 2 runs (24 atoms, 3×3×3 k-mesh): 20 s (bands at 19 k-points) and 31 s (bands at 40 k-points) on 16 vCPUs (AMD EPYC).", "r²SCAN single point with band energies (24 atoms, 3×3×3 k-mesh, bands at 2 k-points): 63 s on 4 vCPUs (Intel Xeon).", "r²SCAN+SOC single point with band energies (24 atoms, 3×3×3 k-mesh, with a search for the band edges over many further k-points): 55 s on 16 vCPUs (AMD EPYC).", "Together these used 34 vCPU-hours."]}}